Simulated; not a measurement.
{"formula": "KCeHg2Br8", "space_group": "P-1", "property": "Bader charges", "method": {"name": "r²SCAN+rVV10, with Bader's analysis of the density", "program": "our DFT code", "known_error": "In our tests on over 100 crystals, our DFT code's and VASP's mean charges of an element differed by 0.01 e in the median, and by about 0.3 e at most, in perchlorates, where our DFT code's match a calculation with all the electrons."}, "notes": ["Sites are numbered by element in the order of the structure's list, and are given only where an element's atoms differ by 0.05 e or more.", "A Bader charge is not an oxidation state: in a salt it's usually smaller, and in an alloy it also counts how the atoms share the space.", "Our own script averages the atoms' charges, and gives any maximum of the density on a bond between two like atoms of a non-metal or metalloid to those atoms.", "The values leave out spin–orbit coupling.", "The remaining notes are on the crystal's structure and ground state.", "r²SCAN leaves the 4f electron of trivalent Ce at the Fermi level, which can make an insulator a metal. A partly filled 4f shell has several states in r²SCAN, and a calculation can end in one that is up to 0.1 eV per atom above the lowest.", "Beside the open 4f shell of trivalent Ce, Eu or Yb, the gap in r²SCAN+rVV10 usually opens at the 4f levels, and was 4 to 8 times too narrow in our tests on five oxides.", "r²SCAN+rVV10 can choose the wrong magnetic order, or give one to a crystal that really has none."], "caution": "The crystal's structure or ground state is in some doubt; see the notes after the results.", "values": {"mean_charges_e": {"K": 0.86, "Ce": 1.97, "Hg": 0.72, "Br": -0.53}, "charges_of_unlike_sites_e": {"Br1": -0.64, "Br2": -0.64, "Br3": -0.44, "Br4": -0.41}, "mean_basin_volumes_Å3": {"K": 22.8, "Ce": 20.9, "Hg": 24.1, "Br": 39.4}}, "structure": {"cell": {"a": 6.783, "b": 7.067, "c": 9.705, "alpha": 112.09, "beta": 91.5, "gamma": 104.48}, "sites": [["K", "1a", 0, 0, 0], ["Ce", "1b", 0, 0, 0.5], ["Hg", "2i", 0.4768, 0.2332, 0.8003], ["Br", "2i", 0.0888, 0.7267, 0.2092], ["Br", "2i", 0.1506, 0.7989, 0.6722], ["Br", "2i", 0.4228, 0.2774, 0.5538], ["Br", "2i", 0.4787, 0.2741, 0.0688]], "relaxed_in": "r²SCAN+rVV10", "starting_structure": "a calculated one from the Alexandria database"}, "ground_state": {"method": "r²SCAN+rVV10", "program": "our DFT code", "energy_above_hull_meV_per_atom": 77, "magnetic_order": "ferromagnetic", "kind_of_order_is_decided_in_this_method": false}, "notes_on_the_results": {"notes": ["The remaining notes are on the crystal's structure and ground state.", "The crystal's relaxation moved far from the starting structure.", "The magnetic order is undecided, since the lowest states are too close to rank with confidence."]}, "run_times": {"this_property": ["Our DFT code, r²SCAN+rVV10 single point with Bader charges (12 atoms, 112 k-points, spin-polarised): 1.7 min on 16 vCPUs (Intel Xeon)."]}}